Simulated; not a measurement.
{"film": "amorphous In–Zn oxide (In:Zn = 1:3)", "defect": "one added H", "method": "Plane-wave PAW DFT in VASP 6.6.1, with the potentials In_d, Ga_d_GW, Zn, O and H, at 450 eV, in a periodic amorphous cell of about 72 metal atoms, made self-consistent at the one k-point (¼, ¼, ¼). Each run begins with a rough one in PBEsol, which in a charged cell gives a BRMIX warning, as it starts from neutral atoms. Every run is a single point at a structure that r²SCAN relaxed in our DFT code, in a cell that a learned potential had quenched. A defect's structure is a minimum from a search about one site. It needn't be the lowest there, nor its charge the stable one. The cell has one defect for about 100 O, and a uniform background cancels any charge. Its O are matched to the perfect film's by the least movement, which also names any vacant site, and a distance from the defect is from the nearest of that site and its H. r²SCAN and LAK are meta-GGAs, and HSE06 is a screened hybrid. A shift is a core electron's binding energy, as XPS sees it, less its element's mean in the perfect cell. An initial-state shift has no hole, and is that of the depth of r²SCAN's 1s level, for the metals too. A shift with the hole comes from the cost in total energy of taking an electron from one atom's O 1s, In 3d, Ga 2p or Zn 2p shell and out of the cell, while the valence electrons relax, without spin, and the atoms and the other core electrons are held. That cost less the 1s level's depth is set against its mean over eight O, or two atoms of that metal, drawn at random from the perfect cell, and the difference is added to the initial-state shift. A defect's cell is aligned with the perfect one on the levels of the half of the atoms that lie furthest from the defect. The atoms described are any hydroxyl's O, the nearest metal to any H on metal and, where electrons are trapped, the nearby metal or pair of metals whose spheres gain most s electrons in r²SCAN. Beside an H, those must also match the metals that hold the electrons in our DFT code. If that leaves no O or no metal, the most changed one is added, which is that within 4 Å whose 1s level the defect moves most, up or down. In, Ga and Zn count as bonded to O within 2.65, 2.35 and 2.5 Å, and to H within 2.45, 2.2 and 2.25, and H to O within 1.3.", "film's_making": "The film is modelled by 7 cubic, periodic and stoichiometric cells of 153 atoms, with no surface and no hydrogen of their own. A learned potential cooled each from a melt, at 30 K/ps from 1,900 to 700 K, at no pressure. Most compositions were cooled more slowly, but those like this one then tend to crystallise. 3 more of this film's cells were dropped for beginning to crystallise. r²SCAN relaxed the cells to zero pressure, though a cube keeps a shear stress of about 1 GPa, and aged them: it put a vacancy (neutral, and +2) or a proton at each O, or a hydride beside each metal atom, relaxed, undid that and relaxed again, and kept any form that was over 0.04 eV lower with no O–O or metal–metal bond. A wider search can still find lower ones. A sputtered or ALD film isn't made so, and its structure may differ.", "known_errors": "An initial-state shift can have the wrong sign beside a defect: in our first 450 or so defects, r²SCAN's hole added 0.4 to 1.0 eV at a hydroxyl, and took 0.3 to 1.0 eV from a metal with trapped electrons, 0.2 ± 0.1 from a hydride's metal and 0.1 ± 0.2 from an O beside a vacancy. Beside a charged defect that was alone, with no free carriers, the shifts would be roughly 0.2 eV higher for each positive charge and lower for each negative one, which can be 100% of them, and that isn't added. The few drawn atoms leave the zero of the shifts with a hole unsure by about 0.04 eV, or 8% of a shift of 0.5 eV. In five defects' cells, a cutoff of 600 eV or four k-points moved r²SCAN's shifts by at most 0.01 eV, or 2% of their mean size. Between gases, such shifts were within about 5% of those of PySCF with all electrons, though each metal had only two or three gases. No larger cell was tried, and no second code has repeated a film.", "lab_check": "Against hydroxyls' measured O 1s shifts in eight crystalline hydroxides and oxyhydroxides, r²SCAN's were 14% (0.16 eV) off on average, mostly too small, which passes our bar of 25%. LAK's and HSE06's were 12% off. In amorphous InGaZnO₄, ZnGa₂O₄ and ZnAl₂O₄, seven separations of O 1s from a metal's line, less the same in that metal's own oxide, were 92% (0.23 eV) off in r²SCAN, which misses that bar, though the sources themselves scatter by 0.1 to 0.3 eV. The shifts of metal–metal bonds in GaSe and InSe had the right sign and were 33% too small, but are too few for a test. No shift at a vacancy or a hydride was checked.", "series": "XPS shifts: added H atoms in amorphous In–Zn oxide (In:Zn = 1:3)", "cell": {"name": "cell 1, site 91", "atoms_with_no_defect": "In18 Zn54 O81", "side_Å": 12.35, "film's_density_g/cm³": 6.03}, "charge": "−1", "hydrogen_is": "a hydroxyl", "atoms_within_4_Å_of_the_defect_or_described_below,_by_their_numbers_in_this_cell,_xyz_in_Å": "H 153: 0.00 0.00 0.00; O 123: 0.51 -0.40 -0.80; O 101: -0.88 0.37 1.15; Zn 68: -0.69 0.32 -2.17; Zn 59: 0.73 -2.23 -0.09; Zn 51: 0.61 -0.16 2.31; Zn 53: -0.78 2.25 0.73; Zn 37: -2.63 -0.03 0.42; O 134: -2.32 -0.43 -1.50; O 91: 0.43 -2.09 1.84; O 103: 2.19 0.79 1.81; In 4: 2.72 0.06 -1.15; O 127: 0.38 1.93 -2.39; O 140: -1.83 2.59 -0.87; O 147: 2.55 -2.00 -0.78; O 125: 0.91 3.17 0.61; Zn 47: -1.58 -2.15 2.18; In 5: 1.92 2.82 -1.28; O 85: -0.64 -3.54 -0.60; O 102: -3.02 -2.05 0.73; Zn 34: 1.66 2.56 2.34; In 0: -2.50 -2.64 -1.29", "about_this_form": ["A wider search in r²SCAN has since found a lower form at this site and charge.", "In r²SCAN this form's highest filled level lies over the conduction edge or within 0.3 eV of it, so in a larger cell the band may take its electrons.", "Its H is bonded as at charge +1, and metals nearby trap the two further electrons. Except in Ga-rich films with no In, such forms nearly always lie over their site's form at +1 in HSE06, even with the Fermi level at the conduction edge.", "The film doesn't go back once this defect is undone, so its changes include a lasting rearrangement."], "atoms": [{"line": "O 1s of atom 123", "is": "a hydroxyl's O", "neighbours_(and_how_many_O_each_metal_has)": "Zn at 1.95 Å (4 O), Zn at 1.98 Å (4 O), In at 2.28 Å (4 O); H at 1.030 Å", "from_the_defect_Å": 1.03, "in_the_perfect_film": "Zn at 2.07 Å (5 O), In at 2.10 Å (5 O), In at 2.17 Å (6 O), In at 2.24 Å (6 O)", "moved_from_there_Å": 3.81, "initial-state_shift_in_r²SCAN_eV": 0.02, "of_which_the_change_from_the_perfect_film_eV": -0.06, "shift_with_the_hole_eV": {"r²SCAN": 0.57, "LAK": 0.66, "HSE06": 0.54}}, {"line": "In 3d of atom 4", "is": "a metal with a share of the trapped electrons", "neighbours": "O at 2.09, 2.22, 2.28 and 2.34 Å; nearest metal In at 2.88 Å", "from_the_defect_Å": 2.95, "in_the_perfect_film": "O at 2.01, 2.10, 2.13, 2.25 and 2.27 Å; nearest metal Zn at 3.03 Å", "moved_from_there_Å": 0.37, "s_electrons_gained_in_r²SCAN": 0.1, "initial-state_shift_in_r²SCAN_eV": 0.37, "of_which_the_change_from_the_perfect_film_eV": 0.38, "shift_with_the_hole_eV": {"r²SCAN": -0.23, "LAK": -0.28, "HSE06": -0.27}}, {"line": "In 3d of atom 5", "is": "a metal with a share of the trapped electrons", "neighbours": "O at 2.10, 2.17, 2.19 and 2.23 Å; nearest metal In at 2.88 Å", "from_the_defect_Å": 3.65, "in_the_perfect_film": "O at 2.13, 2.15, 2.15, 2.16, 2.17 and 2.25 Å; nearest metal Zn at 2.92 Å", "moved_from_there_Å": 0.4, "s_electrons_gained_in_r²SCAN": 0.1, "initial-state_shift_in_r²SCAN_eV": 0.14, "of_which_the_change_from_the_perfect_film_eV": 0.72, "shift_with_the_hole_eV": {"r²SCAN": -0.39, "LAK": -0.46, "HSE06": -0.43}}], "other_atoms_within_4_Å": {"columns": "the atom (and its neighbours), its distance from the defect in Å, its initial-state shift in r²SCAN, and the change in that from the perfect film, in eV", "rows": ["O 101 (Zn3, was Zn4) 1.49 -0.53 -0.55", "Zn 68 (4 O) 2.30 -0.25 -0.47", "Zn 59 (4 O) 2.35 -0.10 -0.01", "Zn 51 (4 O) 2.39 -0.56 -0.20", "Zn 53 (4 O) 2.49 -0.42 -0.17", "Zn 37 (4 O) 2.67 0.00 -0.18", "O 134 (In2Zn2) 2.80 0.16 0.04", "O 91 (InZn3) 2.81 0.03 -0.04", "O 103 (Zn3) 2.95 -0.61 0.15", "O 127 (InZn3, was In2Zn2) 3.09 -0.59 -0.49", "O 140 (InZn2, was InZn3) 3.29 -0.48 -0.42", "O 147 (InZn3, was InZn2) 3.33 -0.32 -0.15", "O 125 (InZn3) 3.35 -0.21 0.03", "Zn 47 (4 O) 3.45 0.15 -0.16", "O 85 (InZn3) 3.65 0.27 0.08", "O 102 (In2Zn2) 3.72 0.45 -0.03", "Zn 34 (4 O) 3.85 -0.33 0.16", "In 0 (6 O) 3.86 -0.08 0.14"]}, "initial-state_shifts_in_r²SCAN_of_the_cell's_80_O_other_than_a_hydroxyl's": {"mean_change_from_the_perfect_film_of_the_10_within_4_Å_eV": -0.14, "greatest_eV": {"here": 0.65, "at_the_same_sites_in_the_perfect_film": 0.66}, "number_over_+0.8_eV": {"here": 0, "at_the_same_sites_in_the_perfect_film": 0}}, "rough_addition_to_the_shifts_beside_the_defect_if_it_were_alone,_with_no_background_or_free_carriers,_as_a_point_charge_in_the_film's_calculated_static_permittivity_eV": -0.21, "mean_seconds_for_one_hole_on_16_vCPUs,_with_the_last_two_starting_from_r²SCAN's_orbitals": {"the start in PBEsol": 191, "r²SCAN": 296, "LAK": 451, "HSE06": 2171}, "run_times": ["r²SCAN ground state, with core levels and field gradients, in VASP, 2 runs (153 to 154 atoms): 464 to 630 s each on 16 vCPUs (AMD EPYC).", "single points with a core hole in r²SCAN, then LAK, then HSE06, in VASP, 3 runs (154 atoms): 2,552 to 3,890 s each on 16 vCPUs (AMD EPYC, Intel Xeon).", "LAK ground state, with core levels and field gradients, in VASP (154 atoms): 821 s on 16 vCPUs (AMD EPYC).", "HSE06 ground state, with core levels and field gradients, in VASP (154 atoms): 2,595 s on 16 vCPUs (Intel Xeon)."]}